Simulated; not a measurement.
{"material": "Cu(001) on TaC(110) (rock salt structure)", "family": "metal films on conducting carbides and nitrides", "design": {"metal": "Cu(001)", "substrate": "TaC(110)"}, "interface": "Cu(001) on TaC(110) (rock salt structure)", "metal_structure": "fcc", "model": "A clean film on a clean face, at 0 K. It is strained to a common cell with at least six of its atoms to a layer, and never to a smaller one or a multiple of that, even where the two lattices match, so it usually meets the face at many different sites. The work of adhesion is the work to part them, or twice the metal's surface energy if that is less. The contact angle follows from it by the Young–Dupré equation.", "method": "r²SCAN+rVV10 with PAW at 450 eV, in the DFT code. The learned potential PET-MAD searched for the face's reconstruction and the film's placing, and DFT relaxed the lowest that it found, with the ceramic's lower half held and the film's outer layers rigid. There is no dipole correction. Each material's crystal and surface energy, and an insulator's band edges, were calculated once beforehand, and aren't among this design's timed runs.", "check_against_measurements": {"summary": "The work of adhesion was compared with published wetting, mostly read at second hand (Samsonov 1980, Xiao 1996, Nicholas 1998, Frage 2002, and others). Nearly all is of liquid drops, whose works were divided by 0.78, the median ratio of the liquids' measured tensions to the calculated surface energies. Only six pairs on these crystals were scored, too few for a verdict. Changes between Ag, Cu, Co and Ni on TiN were 0.89 J/m² off, against 1.68 for predicting none. The one change of substrate was 2.7 J/m² off, against a single doubtful angle for Co on ZrN, so the least change is supported only for a change of metal. On TiN and TiC, Ag, Cu, Co and Sn came out 0.5 to 1.2 J/m² too high. Pairs that reacted in the laboratory or were disputed were left out, though some are allowed here, such as Co on TiC. The angle was not scored, and the height is unchecked. Those six are all on the rock salt structure. Two that were found later, Cu on Mo₂C and Ag on Ti₂SnC, were missed by 0.1 and 0.2 J/m². The second was calculated to wet fully, so its value is just twice silver's surface energy. The other structures are unchecked, as are films of Sb, Bi and compounds.", "properties": {"work of adhesion": {"bar": "missed, with an error in a change of 1.30 J/m² where at most 0.45 was allowed, on 4 independent changes where 8 were needed", "least_change_taken_as_resolved": "1.5 J/m²"}}}, "work_of_adhesion_J_per_m2": 3.61, "work_to_part_J_per_m2": 3.61, "work_to_part_before_sides_relax_J_per_m2": 3.99, "work_to_part_by_PET_MAD_J_per_m2": 3.2, "given_back_as_sides_relax_J_per_m2": {"film": 0.3, "ceramic": 0.07}, "contact_angle_degrees": 38, "metal_surface_energy_J_per_m2": 2.02, "ceramic_surface_energy_mean_of_both_faces_J_per_m2": 3.75, "first_layer_above_highest_ceramic_atom_angstrom": 1.89, "first_layer_to_nearest_ceramic_atom": {"Cu–C": {"least_angstrom": 2.04, "mean_angstrom": 2.46, "film_atoms": 9, "film_atoms_near_the_least": 5, "near_means_within_angstrom": 0.35}, "Cu–Ta": {"least_angstrom": 2.53, "mean_angstrom": 2.66, "film_atoms": 9, "film_atoms_near_the_least": 8, "near_means_within_angstrom": 0.35}}, "in_the_top_angstrom_of_a_cell_of_the_bare_face": "1 C and 1 Ta", "area_angstrom2": 56.1, "film_principal_strains": [0.0214, -0.0371], "angle_as_laid_between_film_shortest_in_plane_bond_and_face_shortest_repeat_degrees": 11.4, "k_mesh": [5, 3, 1], "structure_relaxed_by_PET_MAD": {"cell_angstrom": [[3.15, 4.454, 0.0], [-9.449, 4.454, 0.0], [0.0, 0.0, 26.339]], "elements": ["C", "C", "C", "C", "Ta", "Ta", "Ta", "Ta", "C", "C", "C", "C", "Ta", "Ta", "Ta", "Ta", "C", "C", "C", "C", "Ta", "Ta", "Ta", "Ta", "C", "C", "C", "C", "Ta", "Ta", "Ta", "Ta", "C", "C", "C", "C", "Ta", "Ta", "Ta", "Ta", "C", "C", "C", "C", "Ta", "Ta", "Ta", "Ta", "Cu", "Cu", "Cu", "Cu", "Cu", "Cu", "Cu", "Cu", "Cu", "Cu", "Cu", "Cu", "Cu", "Cu", "Cu", "Cu", "Cu", "Cu", "Cu", "Cu", "Cu", "Cu", "Cu", "Cu", "Cu", "Cu", "Cu", "Cu", "Cu", "Cu", "Cu", "Cu", "Cu", "Cu", "Cu", "Cu"], "positions_angstrom": [[-6.299, 6.683, 5.5], [-3.149, 6.683, 5.5], [0.0, 2.229, 5.5], [-3.149, 2.229, 5.5], [-6.299, 4.456, 5.688], [-3.149, 4.456, 5.688], [0.0, 0.002, 5.688], [0.0, 4.456, 5.688], [-4.724, 4.456, 7.068], [-1.574, 4.456, 7.068], [-7.874, 4.456, 7.068], [1.575, 4.456, 7.068], [-4.724, 6.683, 6.974], [-4.724, 2.229, 6.974], [1.575, 2.229, 6.974], [-1.574, 2.229, 6.974], [-6.299, 6.681, 8.652], [-3.15, 6.681, 8.652], [-0.0, 2.227, 8.652], [-3.15, 2.227, 8.652], [-6.299, 4.454, 8.652], [-3.15, 4.454, 8.652], [0.0, 0.0, 8.652], [0.0, 4.454, 8.652], [-4.729, 4.459, 10.233], [-1.57, 4.452, 10.234], [-7.872, 4.459, 10.236], [1.572, 4.452, 10.237], [-4.726, 6.694, 10.217], [-4.723, 2.228, 10.215], [1.575, 2.228, 10.219], [-1.572, 2.217, 10.217], [-6.282, 6.682, 11.826], [-3.126, 6.68, 11.801], [-0.019, 2.225, 11.825], [-3.173, 2.226, 11.802], [-6.309, 4.458, 11.88], [-3.154, 4.454, 11.819], [-0.001, -0.0, 11.871], [0.007, 4.45, 11.885], [-4.74, 4.467, 13.414], [-1.559, 4.436, 13.412], [-7.897, 4.464, 13.49], [1.598, 4.44, 13.489], [-4.675, 6.678, 13.22], [-4.725, 2.23, 13.259], [1.573, 2.226, 13.204], [-1.628, 2.233, 13.222], [-7.04, 12.908, 15.232], [-7.232, 10.373, 15.517], [-4.602, 12.486, 15.387], [-9.443, 13.366, 14.714], [-9.706, 10.935, 15.509], [-11.844, 13.817, 15.234], [-9.182, 15.795, 15.512], [-14.28, 14.236, 15.389], [-11.65, 16.35, 15.523], [-5.63, 13.864, 17.243], [-5.905, 11.415, 17.213], [-6.293, 8.909, 17.297], [-8.086, 14.337, 17.183], [-8.333, 11.917, 17.226], [-10.55, 14.808, 17.229], [-10.798, 12.387, 17.184], [-12.98, 15.311, 17.216], [-13.255, 12.862, 17.248], [-6.992, 12.869, 19.058], [-7.342, 10.394, 19.058], [-4.543, 12.374, 19.058], [-9.442, 13.364, 19.058], [-9.792, 10.889, 19.058], [-11.892, 13.859, 19.058], [-9.092, 15.838, 19.058], [-14.342, 14.354, 19.058], [-11.542, 16.333, 19.058], [-5.592, 13.859, 20.838], [-5.942, 11.384, 20.838], [-6.292, 8.91, 20.838], [-8.042, 14.354, 20.838], [-8.392, 11.879, 20.838], [-10.492, 14.849, 20.838], [-10.842, 12.374, 20.838], [-12.942, 15.344, 20.838], [-13.292, 12.869, 20.838]]}, "structure_relaxed_by_DFT": {"cell_angstrom": [[3.15, 4.454, 0.0], [-9.449, 4.454, 0.0], [0.0, 0.0, 26.339]], "elements": ["C", "C", "C", "C", "Ta", "Ta", "Ta", "Ta", "C", "C", "C", "C", "Ta", "Ta", "Ta", "Ta", "C", "C", "C", "C", "Ta", "Ta", "Ta", "Ta", "C", "C", "C", "C", "Ta", "Ta", "Ta", "Ta", "C", "C", "C", "C", "Ta", "Ta", "Ta", "Ta", "C", "C", "C", "C", "Ta", "Ta", "Ta", "Ta", "Cu", "Cu", "Cu", "Cu", "Cu", "Cu", "Cu", "Cu", "Cu", "Cu", "Cu", "Cu", "Cu", "Cu", "Cu", "Cu", "Cu", "Cu", "Cu", "Cu", "Cu", "Cu", "Cu", "Cu", "Cu", "Cu", "Cu", "Cu", "Cu", "Cu", "Cu", "Cu", "Cu", "Cu", "Cu", "Cu"], "positions_angstrom": [[-6.299, 6.683, 5.5], [-3.149, 6.683, 5.5], [0.0, 2.229, 5.5], [-3.149, 2.229, 5.5], [-6.299, 4.456, 5.688], [-3.149, 4.456, 5.688], [0.0, 0.002, 5.688], [0.0, 4.456, 5.688], [-4.724, 4.456, 7.068], [-1.574, 4.456, 7.068], [-7.874, 4.456, 7.068], [1.575, 4.456, 7.068], [-4.724, 6.683, 6.974], [-4.724, 2.229, 6.974], [1.575, 2.229, 6.974], [-1.574, 2.229, 6.974], [-6.299, 6.681, 8.652], [-3.15, 6.681, 8.652], [0.0, 2.227, 8.652], [-3.15, 2.227, 8.652], [-6.299, 4.454, 8.652], [-3.15, 4.454, 8.652], [0.0, 0.0, 8.652], [0.0, 4.454, 8.652], [-4.725, 4.46, 10.232], [-1.575, 4.453, 10.232], [-7.869, 4.46, 10.239], [1.57, 4.452, 10.239], [-4.727, 6.695, 10.257], [-4.723, 2.231, 10.258], [1.575, 2.228, 10.253], [-1.571, 2.219, 10.257], [-6.282, 6.684, 11.818], [-3.132, 6.685, 11.804], [-0.017, 2.221, 11.818], [-3.167, 2.219, 11.804], [-6.291, 4.463, 11.874], [-3.152, 4.451, 11.856], [0.0, -0.002, 11.856], [-0.008, 4.441, 11.874], [-4.728, 4.472, 13.4], [-1.572, 4.432, 13.398], [-7.89, 4.472, 13.459], [1.591, 4.432, 13.458], [-4.676, 6.697, 13.243], [-4.724, 2.224, 13.271], [1.574, 2.225, 13.211], [-1.623, 2.207, 13.243], [-7.065, 12.934, 15.223], [-7.207, 10.411, 15.562], [-4.617, 12.51, 15.387], [-9.446, 13.362, 14.744], [-9.684, 10.934, 15.517], [-11.824, 13.792, 15.227], [-9.207, 15.791, 15.517], [-14.271, 14.215, 15.388], [-11.681, 16.316, 15.562], [-5.629, 13.868, 17.235], [-5.9, 11.428, 17.222], [-6.295, 8.908, 17.283], [-8.088, 14.336, 17.168], [-8.338, 11.93, 17.228], [-10.551, 14.795, 17.229], [-10.801, 12.389, 17.169], [-12.989, 15.297, 17.222], [-13.26, 12.857, 17.236], [-6.995, 12.868, 19.035], [-7.345, 10.393, 19.035], [-4.545, 12.373, 19.035], [-9.444, 13.363, 19.035], [-9.794, 10.888, 19.035], [-11.894, 13.858, 19.035], [-9.094, 15.837, 19.035], [-14.344, 14.352, 19.035], [-11.544, 16.332, 19.035], [-5.595, 13.858, 20.815], [-5.945, 11.383, 20.815], [-6.295, 8.908, 20.815], [-8.045, 14.352, 20.815], [-8.394, 11.878, 20.815], [-10.494, 14.847, 20.815], [-10.844, 12.373, 20.815], [-12.944, 15.342, 20.815], [-13.294, 12.868, 20.815]]}, "run_times": ["search of a film's placings with PET-MAD (84 atoms): 79 s on 16 vCPUs (AMD EPYC).", "r²SCAN+rVV10 relaxation of a slab, 5 runs (36 to 84 atoms): 54 to 544 s each on 16 vCPUs (AMD EPYC, Intel Xeon)."]}